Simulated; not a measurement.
{"formula": "Cu2(SO4)3", "space_group": "R-3", "property": "Bader charges", "method": {"name": "r²SCAN, with Bader's analysis of the density", "program": "our DFT code", "known_error": "In our tests on over 100 crystals, our DFT code's and VASP's mean charges of an element differed by 0.01 e in the median, and by about 0.3 e at most, in perchlorates, where our DFT code's match a calculation with all the electrons."}, "notes": ["Sites are numbered by element in the order of the structure's list, and are given only where an element's atoms differ by 0.05 e or more.", "A Bader charge is not an oxidation state: in a salt it's usually smaller, and in an alloy it also counts how the atoms share the space.", "Our own script averages the atoms' charges, and gives any maximum of the density on a bond between two like atoms of a non-metal or metalloid to those atoms.", "The remaining notes are on the crystal's structure and ground state.", "r²SCAN can choose the wrong magnetic order, or give one to a crystal that really has none."], "caution": "The crystal's structure or ground state is in some doubt; see the notes after the results.", "structure": {"cell": {"a": 8.036, "c": 22.138}, "sites": [["Cu", "6c", 0, 0, 0.1449], ["Cu", "6c", 0, 0, 0.3448], ["S", "18f", 0, 0.2918, 0.2504], ["O", "18f", 0.0115, 0.2149, 0.1912], ["O", "18f", 0.0499, 0.8361, 0.0884], ["O", "18f", 0.0933, 0.8628, 0.3985], ["O", "18f", 0.0959, 0.8632, 0.7038]], "relaxed_in": "r²SCAN", "starting_structure": "a calculated one from the Materials Project"}, "values": {"mean_charges_e": {"Cu": 1.59, "S": 4.1, "O": -1.29}, "charges_of_unlike_sites_e": {"O1": -1.32, "O2": -1.25, "O3": -1.3, "O4": -1.29}, "mean_basin_volumes_Å3": {"Cu": 7.7, "S": 3.4, "O": 14.4}}, "ground_state": {"method": "r²SCAN", "program": "our DFT code", "energy_above_hull_meV_per_atom": 38, "magnetic_order": "ferromagnetic"}, "notes_on_the_results": {"notes": ["The basins leave out 4% of the cell, where the density is under 0.001 electrons per bohr³.", "The remaining notes are on the crystal's structure and ground state.", "Learned potentials relaxed some other structures of this formula and put them higher, and DFT didn't calculate them, so one may still be lower.", "Without a U, the gap in r²SCAN of a compound with moments on an open d shell can be several times too narrow."]}, "run_times": {"this_property": ["Our DFT code, r²SCAN single point with Bader charges (34 atoms, 128 k-points, spin-polarised): 59 s on 16 vCPUs (AMD EPYC)."]}}